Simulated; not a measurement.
{"formula": "RhPdZn2", "space_group": "Fm-3m", "property": "plasma frequency and Fermi velocity", "method": {"name": "r²SCAN", "program": "The DFT code and BoltzTraP2 26.3.1", "known_error": "In our tests on 28 metals, its plasma frequencies missed the measured ones by 13% in the median and were mostly too high, most of all in the magnets Fe and FeSn, at 1.7 and 2.6 times the measured."}, "notes": ["BoltzTraP2 interpolated the bands from 145 irreducible k-points. The sums over the Fermi surface are at 300 K, without spin–orbit coupling. The plasma frequency is Drude's, unscreened. All electrons are taken to have one mean free path λ, which isn't calculated. Correlations that make electrons heavier are left out."], "structure": {"cell": {"a": 6.005}, "sites": [["Rh", "4a", 0, 0, 0], ["Pd", "4b", 0.5, 0.5, 0.5], ["Zn", "8c", 0.25, 0.25, 0.25]], "relaxed_in": "r²SCAN", "starting_structure": "a calculated one from the Alexandria database"}, "values": {"plasma_frequency_eV": 5.63, "rms_fermi_velocity_1e5_m_per_s": 8.3, "resistivity_times_mean_free_path_1e-16_ohm_m2": 14.8}, "ground_state": {"method": "r²SCAN", "program": "dft", "energy_above_hull_meV_per_atom": 7, "magnetic_order": "none"}, "notes_on_the_results": {"notes": ["On their own k-mesh, these sums have 0.24 states per eV and atom at the Fermi level.", "The remaining notes are on the crystal's structure and ground state.", "The crystal lies 7 meV per atom above another structure of this formula, one from OQMD in space group P4/mmm."]}, "run_times": {"this_property": ["r²SCAN single point with band energies, 3 runs (4 atoms, 9×9×9 k-mesh): from 5 s (bands at 56 k-points) to 8 s (bands at 320 k-points) on 4 vCPUs (AMD EPYC), summing to 19 s.", "BoltzTraP2, band interpolation and Boltzmann transport, 2 runs (4 atoms, 4 bands): 8 s (145 irreducible k-points) and 9 s (56 irreducible k-points) on 4 vCPUs (AMD EPYC).", "Together these used 2.4 vCPU-minutes."]}}